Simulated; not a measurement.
{"formula": "SrRu2Sn3", "space_group": "Cmcm", "property": "plasma frequency and Fermi velocity", "method": {"name": "r²SCAN", "program": "The DFT code and BoltzTraP2 26.3.1", "known_error": "In our tests on 28 metals, its plasma frequencies missed the measured ones by 13% in the median and were mostly too high, most of all in the magnets Fe and FeSn, at 1.7 and 2.6 times the measured."}, "notes": ["BoltzTraP2 interpolated the bands from 2385 irreducible k-points. The sums over the Fermi surface are at 300 K, without spin–orbit coupling. The plasma frequency is Drude's, unscreened. All electrons are taken to have one mean free path λ, which isn't calculated. Correlations that make electrons heavier are left out."], "values": {"plasma_frequency_eV": 3.55, "rms_fermi_velocity_1e5_m_per_s": 4.37, "resistivity_times_mean_free_path_1e-16_ohm_m2": 18.6, "lowest_plasma_frequency_eV": 3.19, "highest_plasma_frequency_eV": 3.99, "resistivity_times_mean_free_path_along_best_axis_1e-16_ohm_m2": 15.2, "resistivity_times_mean_free_path_along_worst_axis_1e-16_ohm_m2": 23.1}, "structure": {"cell": {"a": 10.535, "b": 8.414, "c": 6.048}, "sites": [["Sr", "4c", 0, 0.1353, 0.25], ["Ru", "8e", 0.2948, 0, 0], ["Sn", "4c", 0, 0.5178, 0.25], ["Sn", "8g", 0.1835, 0.7823, 0.25]], "relaxed_in": "r²SCAN", "starting_structure": "a calculated one from the Alexandria database"}, "ground_state": {"method": "r²SCAN", "program": "dft", "energy_above_hull_meV_per_atom": 97, "magnetic_order": "none"}, "notes_on_the_results": {"notes": ["The plasma frequency is 3.99 eV along b, 3.42 along c and 3.19 along a, with a root mean square of 3.55. On their own k-mesh, these sums have 0.56 states per eV and atom at the Fermi level.", "The resistivity times λ is 15.2 × 10⁻¹⁶ Ω m² along b, 19.1 along c and 23.1 along a, with a harmonic mean of 18.6."]}, "run_times": {"this_property": ["r²SCAN single point with band energies, 10 runs (12 atoms, 180 k-points): from 16 s (bands at 58 k-points) to 61 s (bands at 1,192 k-points) on 16 vCPUs (Intel Xeon), summing to 6.0 min.", "BoltzTraP2, band interpolation and Boltzmann transport, 5 runs (12 atoms): from 3 s (7 bands, 58 irreducible k-points) to 33 s (8 bands, 2,385 irreducible k-points) on 4 vCPUs (AMD EPYC), summing to 50 s.", "Together these used 99 vCPU-minutes."]}}